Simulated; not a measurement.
{"formula": "AlTaO4", "space_group": "C2/m", "property": "point defect", "of": {"defect": "Ta on Al's site"}, "method": {"name": "DD-RSH-CAM supercell at one k-point, with the atoms held where r²SCAN left them after a search in PBEsol, and corrected for its size", "program": "VASP 6.6.1, with our DFT code for the band gap and the permittivities, and pydefect 0.10.1 for the correction", "known_error": "This sort of defect wasn't checked systematically, but donors' levels deeper than 0.1 eV were 0.4 eV from measured ones on average, and anion vacancies' 0.2 eV."}, "notes": ["Charges from +2 to −2 were calculated, in a supercell of 96 atoms whose images lie 9.9 Å apart. There, at one mean-value k-point, away from Γ, VASP relaxed 17 defect structures with PBEsol, and then, with r²SCAN, the best at each charge that the defect held. A relaxation stops, often at its first step in the second functional, once it is predicted to gain under 4 meV more in the first or 8 meV in the second, and that gain is counted. One that runs out of steps may have up to 50 meV left. The size correction (after Kumagai and Oba) uses a static permittivity of 9.0 to 13.3 by axis.", "Where Ta has a partly filled d or f shell, its levels are less sure, since its structures and spins are r²SCAN's, and a hybrid too can misplace such a shell.", "Only the nearest neighbours are listed, so longer bonds may be left out.", "The remaining notes are on the crystal's structure and ground state.", "A real form can lie above another if it is made at high pressure or temperature. DFT can also misrank two forms, as r²SCAN puts rutile above anatase, and hcp Co above bcc.", "In a wide-gap oxide of Ti, V, Nb, Ta, Mo or W, the gap in r²SCAN is typically 0 to 15% below the measured edge of absorption, by our tests."], "caution": "Some of these results are doubtful; see the notes after them.", "values": {"host_band_gap_eV": 7.47, "stable_charges": [2, 1, 0, -1], "transition_levels": [{"charges": "+2/+1", "above_valence_band_eV": 5.26, "below_conduction_band_eV": 2.2}, {"charges": "+1/0", "above_valence_band_eV": 5.96, "below_conduction_band_eV": 1.51}, {"charges": "0/-1", "above_valence_band_eV": 6.28, "below_conduction_band_eV": 1.19}]}, "structure": {"cell": {"a": 12.131, "b": 3.779, "c": 6.457, "beta": 107.69}, "sites": [["Al", "4i", 0.2009, 0, 0.3208], ["Ta", "4i", 0.1057, 0, 0.7334], ["O", "4i", 0.0576, 0, 0.3646], ["O", "4i", 0.1413, 0, 0.026], ["O", "4i", 0.2623, 0, 0.642], ["O", "4i", 0.3585, 0, 0.2974]], "relaxed_in": "r²SCAN", "starting_structure": "a measured one from the Crystallography Open Database"}, "ground_state": {"method": "r²SCAN", "program": "our DFT code", "energy_above_hull_meV_per_atom": 7, "magnetic_order": "none"}, "notes_on_the_results": {"notes": ["VASP then ran DD-RSH-CAM on five of the defect's structures and on the perfect cell, with the atoms held. Those are the states that were stable in r²SCAN or might become so, and the hybrid hasn't tested any other charge. The valence-band top is the perfect cell's highest level, moved by r²SCAN's step from its k-point to the true top, and the gap of 7.5 eV is DD-RSH-CAM's by our DFT code. These values leave out spin–orbit coupling, which hardly changes the ground state's gap. DD-RSH-CAM's share of exact exchange falls from 100% at short range to 27% at long range, which is the inverse of the crystal's electronic permittivity, and is half way between at 0.3 Å. Where a band edge is made of d levels whose shell isn't full, DD-RSH-CAM's gap can be far too wide: by 1 to 3 eV in the monoxides from MnO to NiO (Liu et al., 2020, J. Phys.: Condens. Matter 32, 015502). In our tests it is 0.7 eV too wide in TiO₂, whose shell is empty, and in LiCoO₂, whose cobalt has no moment, it is 6.5 eV where HSE06 gives 4.2.", "As the Fermi level rises through the gap, the defect's charge goes from +2 to +1, then 0, then −1. (+2/+1) lies 5.26 eV above the valence-band top and 2.20 eV below the conduction-band bottom. (+1/0) lies 5.96 eV above the valence-band top and 1.51 eV below the conduction-band bottom. (0/−1) lies 6.28 eV above the valence-band top and 1.19 eV below the conduction-band bottom.", "Counting from the valence-band top, the study from r²SCAN's energies, in HSE06's gap of 5.7 eV, has (+2/+1) at 4.30 eV; (+1/0) at 4.66 eV; (0/−1) at 5.12 eV. That puts (+2/+1) 1.44 eV, (+1/0) 1.08 eV and (0/−1) 0.62 eV below HSE06's conduction-band bottom.", "At a charge of +2, it has 6 O at 1.85 to 2.11 Å, where Al had 6 O at 1.82 to 1.98 Å. At a charge of +1, with one unpaired electron and 71% of the atoms' spin on one Ta, it has 6 O at 1.87 to 2.14 Å, where Al had 6 O at 1.82 to 1.98 Å. At a charge of 0, it has 6 O at 1.87 to 2.14 Å, where Al had 6 O at 1.82 to 1.98 Å, and lies 0.3 Å off the site. At a charge of −1, with one unpaired electron and 72% of the atoms' spin on two Ta, it has 6 O at 1.85 to 2.15 Å, where Al had 6 O at 1.82 to 1.98 Å, and lies 0.3 Å off the site.", "At a charge of −1, DD-RSH-CAM leaves a force of 2.0 eV/Å, net of any in the perfect cell, on an atom, so that state might gain up to some tenths of an eV by relaxing.", "The remaining notes are on the crystal's structure and ground state.", "The crystal lies 7 meV per atom above another structure of this formula, a measured one (COD 9004254) in space group Pbcn."]}, "run_times": {"this_property": ["Our DFT code, r²SCAN DFPT permittivity and Born charges with their ground state (12 atoms, 72 k-points, further k-points of its own for the field's response): 6 s on 16 vCPUs (AMD EPYC).", "Our DFT code, RPA@r²SCAN dielectric matrix at one q-point with its ground state (12 atoms, 6 k-points, 1,265 empty bands, 150 eV screening cutoff): 18 s on 16 vCPUs (AMD EPYC).", "Our DFT code, DD-RSH-CAM single point (12 atoms, 36 k-points): 22 s on 16 vCPUs (AMD EPYC).", "Our DFT code, DD-RSH-CAM's screened stand-in single point with band energies (12 atoms, 36 k-points, bands at 7 k-points): 50 s on 16 vCPUs (AMD EPYC).", "Our DFT code, r²SCAN single point (12 atoms, 72 k-points): 5 s on 4 vCPUs (Intel Xeon Platinum 8375C).", "Our DFT code, HSE06 single point with band energies (12 atoms, 36 k-points, bands at 7 k-points): 35 s on 16 vCPUs (AMD EPYC).", "Our DFT code, r²SCAN single point with band energies (12 atoms, 128 k-points, bands at 4 k-points): 8 s on 4 vCPUs (AMD EPYC).", "Our DFT code, r²SCAN DFPT Γ-point phonons, permittivity and Born charges with their ground state (12 atoms, 72 k-points, further k-points of its own for the field's response): 15 s on 16 vCPUs (AMD EPYC).", "pydefect, finite-size charge corrections, 20 runs: 2 to 4 s each on 4 vCPUs (AMD EPYC), summing to 61 s.", "Its runs, timed or not, include those on the perfect crystal, and the semilocal search for the defect's structures."]}}